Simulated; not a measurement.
{"title": "H• breaking the Si–C back bond of (*C)₂SiH₂, from the C side, on 4H-SiC(0001), with one H on each top Si atom (after 1 H₂)", "sort": "a radical's attack on a back bond", "process": "chemical etching, by neutral molecules or atoms in a vacuum, with no ions, light or solvent", "equation": "(*C)₂SiH₂ + H(g) → (*C)SiH₂• + *CH", "notation": "A star marks an atom that is bound to the rest of the solid, a dot a dangling bond, and (g) one molecule or atom in the gas.", "surface": "4H-SiC(0001), with one H on each top Si atom. The surface had already been through (*C)₃SiH + H₂(g) → (*C)₂SiH₂ + *CH. Each earlier step gave the lowest such product that a search found, whatever its barrier.", "molecules": ["H, hydrogen atom"], "series": [{"series": "A radical breaks one of a surface atom's bonds (the etchant: H; the surface: 4H-SiC(0001), with one H on each top Si atom; the site: 1; the bond: to *C (a back bond); the atom's end groups: H₂; the atom's bonds to the solid: 2; the earlier steps: 1 × H₂)", "what_changes": "the atom that the radical attacks", "here": "its neighbour"}, {"series": "A radical breaks one of a surface atom's bonds (the etchant: H; the surface: 4H-SiC(0001), with one H on each top Si atom; the site: 1; the atom's end groups at first: H; the atom that the radical attacks: its neighbour; the kind of bond: one to the solid; the earlier steps' gas: H₂)", "what_changes": "the number of earlier steps on that atom", "here": "1, (*C)₂SiH₂, bond to *C (a back bond)"}], "method": {"slab": "The slab was cut from the bulk crystal, with 4 bilayers and an H-capped back. The lowest bilayer and its H are held. For this record DFT relaxed all but the 36 held atoms of the slab's 122 (Si₄₈C₄₈H₂₆), in a periodic cell of 10.65 by 10.65 Å at 120° (0.98 nm²) that is 25 Å high. The cell's sides and the held atoms' places were set beforehand, with our DFT code, another plane-wave PAW code.", "dft": "Plane-wave PAW DFT in VASP 6.6.1, with a cutoff of 500 eV, the Γ point alone, Gaussian smearing of 0.01 eV and a dipole correction. Each gas is one molecule in a box, at the same cutoff. The PAW datasets are VASP's C_GW_new, H_GW and Si, whose projectors are applied in real space on slabs. Structures were converged on r²SCAN+rVV10's own forces, to 0.03 eV/Å unless a doubt says otherwise, by our optimiser, in which a learned potential only chooses the next point. Each energy is then a single point from a fresh start, with its total moment held at a whole number. Where a closed shell on a slab had orbitals that polarise easily, or a narrow gap, a start with opposed moments was tried too, and a triplet if that won, if the gap was narrow or, in r²SCAN+rVV10, if one atom had filled and empty levels close together. A molecule with a small gap was tried at other total moments. Other methods began from r²SCAN+rVV10's moments, and on a slab kept an open shell's total. The lowest state is given, and that search can miss a lower one. The values in HSE06-D3(BJ), rev-vdW-DF2 and RPBE are such single points on r²SCAN+rVV10's structures, and not those methods' own minima or saddles. RPBE has no dispersion term, so can put a state that dispersion binds, as it does a large adsorbed molecule, far too high. Short launches in RPBE start each run, seed its spins, and print the charges of r²SCAN+rVV10's orbitals, which they then hold still. Their energies and forces, of which VASP can warn, aren't used. HSE06's exact exchange is on VASP's coarser grid (PRECFOCK = Fast), which by an estimate puts about 1% of such cases off by 0.02 to 0.05 eV, or over 10% of a small value.", "search": "Paths were searched with the potential PET-MAD (PET-MAD-S 1.6, learned from r²SCAN without spin), with D3(BJ) added. From 2 choices of reacting atoms it relaxed 80 poses with the bonds half made, tried to climb from 2 of them to saddles, and drove the bonds from 26 other starts, and found 0 paths. A path, or another reaction altogether, may exist. Beside those counts, a second search from 22 new starts, with another learned potential, offered DFT no further path. Paths that begin after some other reaction were refused. Products with no other broken bond were also sought from every side of the bond. In a further try DFT led the etchant to the bond along 5 open lines, which PET-MAD had helped to choose. On a line, one of the etchant's atoms was held near points 0.2 Å apart while the rest relaxed roughly, and was then let go. Saddles were sought freely from the humps of any line that ended as asked. Of 5 starts, 1 gave the step's new bonds with no other change, and 4 took the etchant to another atom or bond. On 1 line of the former, the saddle that was found led elsewhere. DFT then repeated 1 refused start, from this try or the earlier searches, with the same step at any atom that is equivalent by symmetry now counting. That gave no whole path that could be used.", "zero_point_terms": "They are harmonic, from the vibrations of 11 atoms at and around the reacting bonds, with all the others held. DFT's are from central differences of 0.03 Å, which soften the turning of an X–H, so that a free H₂'s or HF's reads up to about 200i cm⁻¹. "}, "known_errors": ["For five abstractions of H from silanes and germane by H or Br atoms in the gas, whose measured activation energies are 0.03 to 0.22 eV, r²SCAN+rVV10 and HSE06-D3(BJ) gave no barrier, and CCSD(T) on r²SCAN+rVV10's paths was 67% too low, so all missed our mark. The highest step of one atom's removal didn't predict the measured activation energies of eight whole etches of Si and SiO₂, and missed our mark. Three of those, all by halogens or their atoms, had a stage for which no path to a stable product was found, and the other five were off by 0.8 eV on average (about 80%). These checks, and any counts of repeated searches, are from calculations in our DFT code, another code. The quickest 26 of 28 steps that were searched afresh in both codes had the same sort of outcome, though in one a search found only a part of the path. Their r²SCAN+rVV10 barriers and other energies differed by a mean 0.018 eV (under 2%), and by at most 0.05 eV but for two reaction energies (0.13 and 0.28 eV), whose searches probably found different products. The other 2 weren't compared.", "In a random 44 steps with a whole barrier, a harder search from another seed moved that by a mean 0.04 eV (3%), and lowered no highest saddle by over 0.05 eV, but in two it found only a barrier 0.3 or 0.5 eV (5 or 48%) higher. Of eight with a partial or stray path, it lowered one by 1.05 eV (75% of those barriers' mean). Of 11 with no barrier, it gave a saddle in one. ", "Energies are electronic ones, extrapolated to no smearing, with no zero-point, thermal or entropy terms and no spin–orbit coupling. They hold for this slab and coverage, and the slab's size wasn't varied for this case.", "A surface that earlier steps prepared may not be in its lowest form. ", "So the lack of a path doesn't show that this step is hard.", "An earlier step can leave the site far uphill, by up to 4 eV on diamond and SiC and about 1 eV on H-ended (110) faces of Si and Ge. The next step can relieve that strain, which may then be half or more of its reaction energy."], "doubts": ["Semilocal DFT spreads an unpaired electron too widely, which usually lowers a radical's barriers, and can remove them.", "Some of these results are doubtful; see the notes after them."], "reacting_bonds": {"mechanism_searched": "The radical binds to C, and the bond parts. An attack on the bond's other atom is another step.", "where_the_product's_search_began": "directly", "bonds_to_form": ["C82–H123"], "bonds_to_break": ["Si85–C82"]}, "outcome": "No path for this step was found, so the barrier is unknown. The search ended thus: “The search with the potential found no path.” The product is the lowest that a separate search with the potential found, relaxed by DFT. That was the first search's, and a lower one was then found. One line along which DFT led the etchant did end with the step's bonds made and parted, though it gave no saddle that leads there. In r²SCAN+rVV10 its rough points rose by up to 0.37 eV, and its top lay at +0.30 eV from the reactants apart. So from that line's start the barrier is probably no higher than that rise.", "values": [{"quantity": "barrier", "definition": "No path was found.", "eV": null}, {"quantity": "reaction energy, with further reactions", "definition": "The energy of the surface after the step less that of the reactants apart. It's negative where the step releases energy. It isn't that of the equation as written, since other bonds have changed too (in the surface after the step, Si85–H110 formed, and Si86–H110 parted).", "eV": {"r²SCAN+rVV10": -0.49, "HSE06-D3(BJ)": -0.34, "rev-vdW-DF2": -0.53, "RPBE": -0.41}}, {"quantity": "reaction energy to the lowest product found", "definition": "The same equation's energy, to the lowest product found, which DFT reached at the end of one of the further try's lines. No path to that product is given. This case's series take this value. Its route or site: directly. In it C82 is bonded to H123, Si96, Si94 and Si70; Si85 is bonded to H109, H121 and C83; H123 is bonded to C82.", "eV": {"r²SCAN+rVV10": -0.6, "HSE06-D3(BJ)": -0.46, "rev-vdW-DF2": -0.65, "RPBE": -0.49}, "agreement": "The slab's 3 methods with dispersion agree on the sign, and span 0.19 eV, or 32% of r²SCAN+rVV10's value. RPBE, without dispersion, has the same sign as r²SCAN+rVV10."}], "states": {"about": "All of these are r²SCAN+rVV10's, unless a key names another method. An atom's number is its place in the cell, and a bonded neighbour is any atom within about 1.3 times the sum of the covalent radii, which at a saddle can be a mere contact. Energies count from the surface before the step, with any arriving gas far away. Stiff vibrations are the harmonic ones above 1300 cm⁻¹, of the atoms around the reacting bonds alone. An atom's moment is that within its Voronoi cell. A slab's gap and edges are those of the whole thin slab at its k-points, surface states and underside included, so they aren't the material's own. The dipole is the whole cell's, and is positive where its positive end is on top. Bader's charges are from VASP's smooth valence density, in basins that critic2 found, and in tests lay up to 0.23 e from those of our DFT code (about 6% of Si's, and 10% of H's). ", "in_order": [{"state": "the surface before the step", "is": "a minimum", "lengths_Å": {"Si85–C82": 1.89}, "stiff_vibrations_per_cm": [2171, 2183, 2195, 2216, 3146], "bonded_neighbours_Å": {"C82": "Si96 1.87, Si85 1.89, Si94 1.89, Si70 1.93", "Si85": "H121 1.48, H109 1.49, H122 1.88, C82 1.89, C83 1.89"}, "bader_charges_e": {"C82": -2.73, "Si85": 2.65}, "gap_eV": {"r²SCAN+rVV10": 2.79, "HSE06-D3(BJ)": 3.4}, "band_edges_from_the_vacuum_eV": {"r²SCAN+rVV10": {"highest_filled": -6.07, "lowest_empty": -3.28}, "HSE06-D3(BJ)": {"highest_filled": -6.45, "lowest_empty": -3.05}}, "dipole_e_Å": -1.01}, {"state": "the arriving gas", "is": "an atom of H", "bonded_neighbours_Å": {"H123": "none"}, "bader_charges_e": {"H123": 0.0}, "moments_muB": {"molecule": 1.0, "H123": 1.0}}, {"state": "the surface after the step", "is": "a minimum", "energy_eV": -0.49, "lengths_Å": {"C82–H123": 1.08, "Si85–C82": 3.41}, "stiff_vibrations_per_cm": [2173, 2191, 2212, 2263, 3074, 3172], "bonded_neighbours_Å": {"C82": "H123 1.08, Si96 1.85, Si94 1.86, Si70 1.88", "Si85": "H121 1.48, H110 1.48, H109 1.48, C83 1.96", "H123": "C82 1.08"}, "bader_charges_e": {"C82": -2.09, "Si85": 2.58, "H123": 0.0}, "moments_muB": {"cell": 1.0, "Si86": 0.55}, "gap_eV": {"r²SCAN+rVV10": 1.59, "HSE06-D3(BJ)": 2.03}, "band_edges_from_the_vacuum_eV": {"r²SCAN+rVV10": {"highest_filled": -5.09, "lowest_empty": -3.51}, "HSE06-D3(BJ)": {"highest_filled": -5.34, "lowest_empty": -3.32}}, "dipole_e_Å": -0.98, "other_bonds_since_the_reactants": "Si85–H110 formed, and Si85–H122 and Si86–H110 parted"}]}, "structures": {"about": "Positions in Å of the reacting groups and the atoms that hold them, with the vacuum along +z. The minima and saddles are r²SCAN+rVV10's. The slab is periodic in its plane, so two bonded atoms may be printed a cell apart.", "the surface before the step": "Si70 7.10 3.09 12.83; C82 7.03 3.07 14.76; C83 7.03 6.16 14.76; Si85 7.36 4.61 15.80; Si94 5.22 3.01 15.30; Si96 7.97 1.54 15.30; H109 6.26 4.61 16.80; H110 8.01 7.74 16.79; H121 8.52 4.61 16.71; H122 8.91 4.61 14.74", "the surface after the step": "Si70 7.09 3.06 12.76; C82 7.01 2.97 14.64; C83 7.03 6.25 14.90; Si85 7.47 5.64 16.70; Si94 5.27 3.06 15.27; Si96 7.98 1.52 15.28; H109 6.77 4.37 17.02; H110 7.01 6.65 17.69; H121 8.90 5.40 16.96; H122 8.88 4.68 14.97; H123 7.48 3.88 14.99"}, "notes_on_the_results": {"doubts": ["It ends on a hexagonally stacked bilayer, which is one of this polytype's two sorts of terrace.", "By the surface after the step, Si85–H110 formed, and Si85–H122 and Si86–H110 parted too. The equation doesn't show that, and the energies include it."]}, "run_times": ["search for the lowest product with the learned potential PET-MAD and D3(BJ), 2 runs (122 to 123 atoms): 238 to 442 s each on 16 vCPUs (AMD EPYC).", "r²SCAN+rVV10 relaxation in VASP, with the learned potential PET-MAD choosing the steps, 3 runs (120 to 122 atoms): 315 to 475 s each on 16 vCPUs (AMD EPYC).", "r²SCAN+rVV10 single point in VASP, after a rough start in RPBE, 7 runs (120 to 123 atoms): 195 to 495 s each on 32 vCPUs (AMD EPYC).", "r²SCAN+rVV10 relaxation of a molecule in VASP, with the learned potential PET-MAD choosing the steps, 2 runs (1 to 2 atoms): 75 to 103 s each on 8 vCPUs (AMD EPYC).", "r²SCAN+rVV10 single point of a molecule in VASP, after a rough start in RPBE, 2 runs (1 to 2 atoms): 89 to 146 s each on 8 vCPUs (AMD EPYC).", "relaxations with the learned potential PET-MAD and D3(BJ) (122 atoms): 241 s on 8 vCPUs (AMD EPYC).", "search for the step's paths with the learned potential PET-MAD and D3(BJ) (123 atoms): 5,299 s on 16 vCPUs (AMD EPYC).", "starts for a second search with the learned potential PET-MAD and D3(BJ) (123 atoms): 239 s on 8 vCPUs (Intel Xeon).", "searches for saddles and their ends with a learned potential, and not DFT (123 atoms): 116 s on one shared H100.", "r²SCAN+rVV10 relaxation in VASP, with the learned potential PET-MAD choosing the steps, 4 runs (122 to 123 atoms): 211 to 1,580 s each on 32 vCPUs (AMD EPYC, Intel Xeon).", "rev-vdW-DF2 single point of a molecule in VASP, after a rough start in RPBE (1 atoms): 72 s on 8 vCPUs (AMD EPYC).", "RPBE single point of a molecule in VASP, after a rough start in RPBE (1 atoms): 32 s on 8 vCPUs (Intel Xeon).", "HSE06-D3(BJ) single point of a molecule in VASP, after a rough start in RPBE (1 atoms): 55 s on 8 vCPUs (AMD EPYC).", "rev-vdW-DF2 single point in VASP, after a rough start in RPBE, 3 runs (122 to 123 atoms): 174 to 273 s each on 16 vCPUs (AMD EPYC, Intel Xeon).", "RPBE single point in VASP, after a rough start in RPBE, 3 runs (122 to 123 atoms): 134 to 224 s each on 16 vCPUs (AMD EPYC).", "HSE06-D3(BJ) single point in VASP, after a rough start in RPBE, 3 runs (122 to 123 atoms): 420 to 530 s each on 32 vCPUs (AMD EPYC).", "r²SCAN+rVV10 force constants by finite differences in VASP, 2 runs (122 to 123 atoms): 3,602 to 4,611 s each on 32 vCPUs (AMD EPYC).", "r²SCAN+rVV10 force constants by finite differences in VASP (1 atoms): 307 s on 8 vCPUs (AMD EPYC).", "search for open lines to the bond with the learned potential PET-MAD and D3(BJ) (123 atoms): 241 s on 16 vCPUs (Intel Xeon).", "r²SCAN+rVV10 search for a direct attack in VASP, with the learned potential PET-MAD choosing the steps, 6 runs (123 atoms): 1,586 to 6,596 s each on 32 vCPUs (AMD EPYC, Intel Xeon).", "search for an intact product with the learned potential PET-MAD and D3(BJ) (123 atoms): 558 s on 16 vCPUs (AMD EPYC)."]}